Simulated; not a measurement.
{"formula": "BiAuOS", "space_group": "C2/m", "property": "Seebeck coefficient against doping and temperature", "of": {"carriers": "electrons"}, "method": {"name": "Boltzmann equation at a constant relaxation time, on HSE06's bands with spin–orbit coupling, as our own script fitted them to its levels and r²SCAN's", "program": "The DFT code and BoltzTraP2 26.3.1", "known_error": "In our tests on five undoped semimetals at 300 K, it had the wrong sign in two, and missed the measured coefficients by 8 to 79 μV/K, while it gave another, Fe₂VAl, a false gap of about 1 eV. In later tests with the DFT code on ScAs and WSi₂, whose bands overlap by over 1 eV, it had the right signs, and missed their small coefficients by up to 7 μV/K. Our only test on a doped crystal whose bands overlap by over 0.1 eV in r²SCAN was Cu₃SbSe₄, which is really a semiconductor, and there it missed measured coefficients by up to 370 μV/K. Our checks add no k-points between the lines that a note describes, so a value can occasionally be off by several times what they show, above all where many bands cross near an edge, as in a supercell."}, "notes": ["Each mass is that of one parabolic band with as many electrons and the same conductivity or Seebeck coefficient. Those are of the electrons alone, and count the undoped crystal's own among them.", "The values without an axis are for grains of all orientations side by side. In so low a symmetry the axes are the conductivity's principal ones, which are found anew at each doping and temperature.", "While one sign of carrier conducts, the coefficient depends on how the relaxation time changes with energy, and not on its length. The second set of values has scattering in proportion to the density of states, which in doped crystals missed measurements by more, nearly always falling short, and sometimes had the wrong sign.", "Doping only moves the Fermi level in the static crystal's bands, which is crude at 10²¹ per cm³. Phonon drag and polarons are left out, and whether the crystal can be so doped or so heated isn't calculated."], "caution": "Some of these results are doubtful; see the notes after them.", "values": {"net_doping_per_cm3": [1e+18, 1e+19, 1e+20, 1e+21], "seebeck_coefficient_microvolt_per_K": {"300 K": [33, -105, -33, null], "600 K": [48, -30, -64, null], "900 K": [41, 6, -87, null]}, "seebeck_coefficient_with_scattering_by_density_of_states_microvolt_per_K": {"300 K": [-101, -80, -14, null], "600 K": [-86, -90, -30, null], "900 K": [-80, -82, -45, null]}, "seebeck_coefficient_by_axis_microvolt_per_K": {"best conducting": {"300 K": [202, -119, -32, null], "600 K": [194, 118, -64, null], "900 K": [179, 150, -94, null]}, "second": {"300 K": [-196, -71, -34, null], "600 K": [-168, -155, -66, null], "900 K": [-155, -152, -76, null]}, "third": {"300 K": [-117, -119, -33, null], "600 K": [-106, -127, -62, null], "900 K": [-100, -112, -86, null]}}, "conductivity_over_relaxation_time_1e18_per_ohm_m_s": {"300 K": [0.72, 1.5, 11, null], "600 K": [2.6, 2.7, 11, null], "900 K": [4.9, 5.0, 11, null]}, "conductivity_over_relaxation_time_by_axis_1e18_per_ohm_m_s": {"best conducting": {"300 K": [1.2, 2.5, 19, null], "600 K": [4.5, 3.6, 19, null], "900 K": [8.4, 7.6, 18, null]}, "second": {"300 K": [0.74, 1.3, 10, null], "600 K": [2.5, 3.5, 10, null], "900 K": [4.9, 5.6, 10, null]}, "third": {"300 K": [0.22, 0.64, 5.4, null], "600 K": [0.77, 1.0, 5.3, null], "900 K": [1.5, 1.7, 5.1, null]}}, "undoped_seebeck_coefficient_microvolt_per_K": {"300 K": 77, "600 K": 57, "900 K": 45}, "undoped_seebeck_coefficient_with_scattering_by_density_of_states_microvolt_per_K": {"300 K": -91, "600 K": -84, "900 K": -79}, "undoped_seebeck_coefficient_by_axis_microvolt_per_K": {"best conducting": {"300 K": 230, "600 K": 200, "900 K": 182}, "second": {"300 K": -203, "600 K": -169, "900 K": -155}, "third": {"300 K": -95, "600 K": -102, "900 K": -99}}, "undoped_conductivity_over_relaxation_time_1e18_per_ohm_m_s": {"300 K": 0.73, "600 K": 2.6, "900 K": 4.9}, "undoped_conductivity_over_relaxation_time_by_axis_1e18_per_ohm_m_s": {"best conducting": {"300 K": 1.4, "600 K": 4.6, "900 K": 8.6}, "second": {"300 K": 0.63, "600 K": 2.4, "900 K": 4.8}, "third": {"300 K": 0.2, "600 K": 0.75, "900 K": 1.5}}, "undoped_carriers_of_each_sign_per_cm3": {"300 K": 2.4e+18, "600 K": 1e+19, "900 K": 2.2e+19}, "fermi_level_above_the_conduction_band_bottom_eV": {"300 K": [0.01, 0.07, 0.32, null], "600 K": [0.04, 0.07, 0.31, null], "900 K": [0.07, 0.09, 0.3, null]}, "conductivity_mass_in_electron_masses": {"300 K": [0.19, 0.2, 0.25, null], "600 K": [0.21, 0.21, 0.25, null], "900 K": [0.23, 0.23, 0.26, null]}, "seebeck_mass_in_electron_masses": {"300 K": [0.21, 0.21, 0.24, null], "600 K": [0.22, 0.22, 0.24, null], "900 K": [0.23, 0.23, 0.24, null]}, "highest_power_factor_over_relaxation_time_1e10_W_per_m_K2_s": {"300 K": 1.9, "600 K": 4.9, "900 K": 8.9}, "doping_at_that_power_factor_per_cm3": {"300 K": 2e+19, "600 K": 6e+19, "900 K": 2e+20}, "seebeck_coefficient_at_that_power_factor_microvolt_per_K": {"300 K": -87, "600 K": -80, "900 K": -74}, "with_a_coefficient_of_at_least_100_microvolt_per_K": {"highest_power_factor_over_relaxation_time_1e10_W_per_m_K2_s": {"300 K": 1.8}, "doping_at_that_power_factor_per_cm3": {"300 K": 1e+19}, "seebeck_coefficient_at_that_power_factor_microvolt_per_K": {"300 K": -101}}, "gap_of_these_bands_eV": 0.03}, "structure": {"cell": {"a": 5.72, "b": 5.675, "c": 9.246, "beta": 93.45}, "sites": [["Bi", "4i", 0.2149, 0, 0.3671], ["Au", "4e", 0.25, 0.25, 0], ["O", "4h", 0, 0.2431, 0.5], ["S", "4i", 0.2442, 0, 0.7926]], "relaxed_in": "r²SCAN", "starting_structure": "a calculated one from the Open Quantum Materials Database"}, "ground_state": {"method": "r²SCAN", "program": "dft", "energy_above_hull_meV_per_atom": 29, "magnetic_order": "none"}, "notes_on_the_results": {"notes": ["The bands are r²SCAN's, corrected by a fit to HSE06's own levels at 48 k-points. Near the edges the fit misses a point that is left out of it by about 2 meV, on average.", "The bands have a gap of 0.03 eV, against an overlap of 0.26 eV in r²SCAN with spin–orbit coupling. A narrow gap or an overlap can change much with the method, and these results with it. HSE06 was made self-consistent on a thin k-mesh, which can widen a narrow gap by about 0.05 eV.", "Within 0.3 eV of their bottom, the conduction bands have minima at the zone-boundary point k = (0, 0, 0.5) (one valley). Here k is in the reciprocal axes of the conventional cell. Valleys with a barrier of under 15 meV between them count as one. Where two bands cross, the interpolation can make the crossing look like a valley.", "The sums count the calculated bands' states within 1.2 eV of the band edges, with BoltzTraP2's limit on the Fermi function's argument (fd._FD_XMAX) set to 60. For the second set, our script finds the mean squared velocity at each energy in bins of 0.005 meV, on up to eight randomly shifted k-meshes.", "BoltzTraP2 interpolated the bands from 1,861 k-points that symmetry leaves distinct, and misses further points near the edges by about 1 meV. The crystal's lattice planes lie up to 9.2 Å apart, so each k-point near a band edge was put on a line of 16 across the zone, at right angles to those planes. As a check, the sums were repeated with lines of half as many, and with a Fourier series that is smoother from one line to the next, and on a coarser mesh of the interpolated bands, each time with other random shifts. That changes the given tables of Seebeck coefficients and conductivities by 1% or less, with a coefficient's size taken as at least 86 μV/K and at most 500.", "If the real crystal has a gap, even HSE06 may leave it too narrow or closed, since the structure was relaxed without one, which can move the bonds that set it.", "The undoped crystal's own electrons and holes change the coefficient by 10 μV/K or more up to 10¹⁹ per cm³ at 300 K, up to 10¹⁹ at 600 K and up to 10¹⁹ at 900 K, and the second set's often at heavier doping and lower temperature too. Those values, of which some even have their sign reversed, hang on the gap, and on giving electrons and holes the same relaxation time.", "The undoped values hang on the gap, and the coefficient above all on the assumption that electrons and holes have the same relaxation time. At 300, 600 and 900 K the two sets disagree even in its sign, so the bands alone don't settle it.", "A null Seebeck coefficient at one doping is where the Fermi level would lie over 0.5 eV beyond the gap, which wasn't calculated.", "The highest power factor is sought among the dopings of 10¹⁷ to 10²¹ per cm³ that give the coefficient the carriers' own sign, and leave the Fermi level within 0.5 eV of the gap. At 300, 600 and 900 K its coefficient is under 100 μV/K in size, so the carriers' own conduction of heat would leave a poor thermoelectric.", "The remaining notes are on the crystal's structure and ground state.", "The ground state's bands, in r²SCAN, touch or overlap only slightly, and that functional can close a real gap."]}, "run_times": {"this_property": ["r²SCAN+SOC single point with band energies, 9 runs (8 atoms, 384 k-points): from 20 s (bands at 12 k-points) to 50 s (bands at 100 k-points) on 16 vCPUs (Intel Xeon), summing to 5.4 min.", "Gaussian-process model of a hybrid's correction to the bands, 3 runs: 1 to 2 s each on 4 vCPUs (AMD EPYC), summing to 4 s.", "HSE06+SOC single point with band energies, 2 runs (8 atoms, 30 k-points, light settings): 84 s (bands at 20 k-points) and 84 s (bands at 16 k-points) on 16 vCPUs (Intel Xeon).", "r²SCAN+SOC single point with band energies, 9 runs (8 atoms, 384 k-points): from 75 s (bands at 152 k-points) to 2.0 min (bands at 151 k-points) on 16 vCPUs (Intel Xeon), summing to 15 min.", "BoltzTraP2, band interpolation and Boltzmann transport, 3 runs (8 atoms, 4 bands): from 93 s (1,310 irreducible k-points) to 3.1 min (1,861 irreducible k-points) on 16 vCPUs (AMD EPYC), summing to 6.5 min.", "BoltzTraP2, band interpolation and Boltzmann transport (8 atoms, 4 bands, 1,861 irreducible k-points): 85 s on 4 vCPUs (AMD EPYC).", "BoltzTraP2, band interpolation and search for valleys (8 atoms, 4 bands, 503 irreducible k-points): 29 s on 4 vCPUs (Intel Xeon).", "Together these used 7.9 vCPU-hours."]}}